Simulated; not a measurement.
{"formula": "Rb2CeAc2O6", "space_group": "C2/m", "property": "band gap", "method": {"name": "HSE06, without phonons or spin–orbit coupling, but for the values that name the coupling", "program": "dft", "known_error": "In our three tests on gaps that end in an empty f level, HSE06 without spin–orbit coupling lay 0 to 1.1 eV above the measured optical gap."}, "notes": ["The change that spin–orbit coupling makes to the gap is from HSE06 made self-consistent with it.", "Coordinates of k are in the reciprocal axes of the conventional cell."], "values": {"band_gap_eV": 4.19, "gap_type": "direct", "valence_top_at": "zone-boundary point k = (0, 1, 0)", "conduction_bottom_at": "zone-boundary point k = (0, 1, 0)", "least_direct_gap_eV": 4.19, "band_gap_with_spin_orbit_eV": 3.9, "least_direct_gap_with_spin_orbit_eV": 3.9}, "structure": {"cell": {"a": 6.566, "b": 11.241, "c": 6.908, "beta": 106.5}, "sites": [["Rb", "4g", 0, 0.1617, 0], ["Ce", "2c", 0, 0, 0.5], ["Ac", "4h", 0, 0.3355, 0.5], ["O", "4i", 0.2406, 0, 0.3271], ["O", "8j", 0.2011, 0.1592, 0.6668]], "relaxed_in": "r²SCAN", "starting_structure": "a calculated one from the Alexandria database"}, "ground_state": {"method": "r²SCAN", "program": "dft", "energy_above_hull_meV_per_atom": 67, "band_gap_eV": 2.57, "band_gap_with_spin_orbit_eV": 2.32, "magnetic_order": "none"}, "run_times": {"this_property": ["HSE06 single point with band energies, 2 runs (11 atoms): 80 s (18 k-points, bands at 2 k-points) and 3.7 min (36 k-points, bands at 3 k-points) on 16 vCPUs (Intel Xeon).", "HSE06+SOC single point with band energies (11 atoms, 18 k-points, bands at 2 k-points): 8.2 min on 32 vCPUs (Intel Xeon).", "Together these used 5.7 vCPU-hours."]}}